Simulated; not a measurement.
{"formula": "LiSn2SbTe4", "space_group": "P2/m", "property": "band gap", "method": {"name": "HSE06, without phonons or spin–orbit coupling, but for the values that name the coupling", "program": "dft", "known_error": "In our tests HSE06 closed several narrow gaps, of up to 0.3 eV, and an optical one of 0.75 eV. A zero can also be false where the real crystal has a lower symmetry."}, "notes": ["The calculation keeps the crystal's symmetry, so it could miss a gap that needs orbitals or charges to order, or atoms to pair."], "structure": {"cell": {"a": 7.556, "b": 4.393, "c": 7.56, "beta": 109.08}, "sites": [["Li", "1a", 0, 0, 0], ["Sn", "1f", 0, 0.5, 0.5], ["Sn", "1g", 0.5, 0, 0.5], ["Sb", "1e", 0.5, 0.5, 0], ["Te", "2m", 0.2451, 0, 0.7595], ["Te", "2n", 0.2424, 0.5, 0.2392]], "relaxed_in": "r²SCAN+rVV10", "starting_structure": "a calculated one from the Alexandria database"}, "values": {"band_gap_eV": 0.0, "band_gap_with_spin_orbit_eV": 0.0}, "ground_state": {"method": "r²SCAN+rVV10", "program": "dft", "energy_above_hull_meV_per_atom": 23, "band_gap_eV": 0.0, "band_gap_with_spin_orbit_eV": 0.0, "magnetic_order": "none"}, "notes_on_the_results": {"notes": ["The valence and conduction bands overlap, by at least 0.24 eV.", "When HSE06 is made self-consistent with spin–orbit coupling, any gap is still under 0.05 eV."]}, "run_times": {"this_property": ["HSE06 single point with band energies (8 atoms, 54 k-points, bands at 10 k-points): 24 s on 16 vCPUs (Intel Xeon).", "HSE06+SOC single point with band energies (8 atoms, 54 k-points, bands at 3 k-points): 1.9 min on 32 vCPUs (Intel Xeon).", "Together these used 68 vCPU-minutes."]}}